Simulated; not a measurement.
{"formula": "InAl3As4", "space_group": "P-43m", "property": "point defect", "of": {"defect": "Si on Al's site"}, "method": {"name": "HSE06 supercell at one k-point, with the atoms relaxed from where r²SCAN left them after a search in PBEsol, and corrected for its size, with r²SCAN's changes of energy in a larger supercell of 96 atoms", "program": "VASP 6.6.1, with our DFT code for the band gap and the permittivities, and pydefect 0.10.1 for the correction", "known_error": "Twenty donors' levels were 0.13 eV from measured ones on average, but the eight deeper than 0.1 eV were 0.3 off and the worst 1.2; those tests had no larger supercell and no relaxation in the hybrid."}, "notes": ["Charges from +1 to −1 were calculated, in a supercell of 48 atoms whose images lie 10.0 Å apart. There, at one mean-value k-point, away from Γ, VASP relaxed ten defect structures with PBEsol, and then, with r²SCAN, the best at each charge that the defect held. A relaxation stops, often at its first step in the second functional, once it is predicted to gain under 4 meV more in the first or 8 meV in the second, and that gain is counted. One that runs out of steps may have up to 50 meV left. The size correction (after Kumagai and Oba) uses a static permittivity of 11.2.", "Only the nearest neighbours are listed, so longer bonds may be left out.", "The remaining notes are on the crystal's structure and ground state.", "The gap in r²SCAN is typically 20 to 30% too narrow, by our tests."], "caution": "Some of these results are doubtful; see the notes after them.", "values": {"host_band_gap_eV": 2.18, "stable_charges": [1, -1], "further_charges_may_be_stable": true, "transition_levels": [{"charges": "+1/-1", "above_valence_band_eV": 2.08, "below_conduction_band_eV": 0.1}]}, "structure": {"cell": {"a": 5.78}, "sites": [["In", "1a", 0, 0, 0], ["Al", "3c", 0, 0.5, 0.5], ["As", "4e", 0.2606, 0.2606, 0.2606]], "relaxed_in": "r²SCAN", "starting_structure": "an ordered model of a disordered alloy, made by putting other elements into a structure from the Materials Project or the Crystallography Open Database and relaxing it with the learned potential PET-OMat"}, "ground_state": {"method": "r²SCAN", "program": "our DFT code", "energy_above_hull_meV_per_atom": 11, "magnetic_order": "none"}, "notes_on_the_results": {"notes": ["VASP then relaxed the perfect cell and three of the defect's structures in HSE06, on the same lattice. The perfect cell's atoms hardly moved. The valence-band top is the perfect cell's highest level, moved by r²SCAN's step from its k-point to the true top, and the gap of 2.2 eV is HSE06's by our DFT code.", "With r²SCAN, VASP also relaxed the states that are stable or nearly so in a larger supercell, of 96 atoms whose images lie 14.2 Å apart, and corrected them likewise. That changed their energies by 0.00 eV at +1, −0.06 eV at 0 and −0.04 eV at −1. HSE06 wasn't run in that cell, and its energies at those charges are given the same changes.", "As the Fermi level rises through the gap, the defect's charge goes from +1 to −1. (+1/−1) lies 2.08 eV above the valence-band top and 0.10 eV below the conduction-band bottom. It takes more than one electron at once, but there the charge 0 lies 0.01 eV higher by a hydrogen-like estimate, so near that a negative U isn't shown.", "Counting from the valence-band top, the study from r²SCAN's energies, in the same gap, has (+1/−1) at 2.02 eV.", "At a charge of +1, it has 4 As at 2.40 Å, where Al had 4 As at 2.47 Å. At a charge of −1, it has 3 As at 2.40 to 2.45 Å, where Al had 4 As at 2.47 Å (of which 1 As is now 3.69 Å away), and lies 1.4 Å off the site.", "The defect's own relaxation in HSE06 gained 0.00 eV at +1, 0.00 eV at 0 and 0.01 eV at −1.", "The level (+1/−1) lies so near the conduction-band bottom that the charge −1 may not be stable."]}, "run_times": {"this_property": ["Our DFT code, r²SCAN single point (8 atoms, 54 k-points): 5 s on 4 vCPUs (AMD EPYC).", "Our DFT code, HSE06 single point (8 atoms, 54 k-points): 14 s on 16 vCPUs (AMD EPYC).", "Our DFT code, r²SCAN single point with band energies (8 atoms, 5×5×5 k-mesh, bands at 4 k-points): 5 s on 4 vCPUs (AMD EPYC).", "Our DFT code, r²SCAN DFPT Γ-point phonons, permittivity and Born charges with their ground state (8 atoms, 5×5×5 k-mesh, further k-points of its own for the field's response): 29 s on 16 vCPUs (AMD EPYC).", "pydefect, finite-size charge corrections, 13 runs: 2 to 3 s each on 4 vCPUs (AMD EPYC), summing to 30 s.", "Its runs, timed or not, include those on the perfect crystal, and the semilocal search for the defect's structures."]}}